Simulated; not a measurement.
{"formula": "CsNaLiSb", "space_group": "P2_1/m", "property": "band gap", "method": {"name": "HSE06, without phonons or spin–orbit coupling, but for the values that name the coupling", "program": "dft", "known_error": "In our tests on 150 semiconductors to which it gave 1 to 4 eV, HSE06 missed the measured gap by 0.3 eV on average, and was up to about 1 eV too narrow in ionic ones."}, "notes": ["The change that spin–orbit coupling makes to the gap is from HSE06 made self-consistent with it.", "In our tests on 16 gaps under 4 eV, HSE06 with the coupling was 0.2 eV narrower than measured on average, and it can be 1 eV narrower in an ionic crystal."], "structure": {"cell": {"a": 6.985, "b": 5.047, "c": 7.78, "beta": 93.23}, "sites": [["Cs", "2e", 0.1058, 0.25, 0.2255], ["Na", "2e", 0.6311, 0.25, 0.464], ["Li", "2e", 0.5772, 0.25, 0.0672], ["Sb", "2e", 0.3422, 0.25, 0.7636]], "relaxed_in": "r²SCAN+rVV10", "starting_structure": "a calculated one from the Open Quantum Materials Database"}, "values": {"band_gap_eV": 1.22, "gap_type": "direct", "valence_top_at": "Γ", "conduction_bottom_at": "Γ", "least_direct_gap_eV": 1.22, "band_gap_with_spin_orbit_eV": 1.14, "least_direct_gap_with_spin_orbit_eV": 1.14}, "ground_state": {"method": "r²SCAN+rVV10", "program": "dft", "energy_above_hull_meV_per_atom": 16, "band_gap_eV": 1.05, "band_gap_with_spin_orbit_eV": 0.98, "magnetic_order": "none"}, "run_times": {"this_property": ["HSE06 single point, 2 runs (8 atoms): 12 s (18 k-points) and 21 s (64 k-points) on 16 vCPUs (Intel Xeon).", "HSE06+SOC single point (8 atoms, 18 k-points): 38 s on 16 vCPUs (Intel Xeon).", "Together these used 19 vCPU-minutes."]}}